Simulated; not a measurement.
{"formula": "Sr6CoRu2O12", "space_group": "C2/m", "property": "magnetic ground state among collinear orders", "method": {"name": "r²SCAN+U (U = 2.3 eV on Co)", "program": "dft", "known_error": "On oxides and halides with a U in our tests, it told rightly whether a magnet has a net moment or is an antiferromagnet in 158 of 184, missed measured ordered moments by 0.3 μB on average, and gave an order to 10 of 11 that really have none. Its competing phases and elements may have used one too. Put on one zero, their energies agreed within 0.13 meV per atom in nine of ten, but about one magnetic run in fifty ended in another state."}, "notes": ["The moments are spins alone, and a site's is that within a sphere whose radius is about 0.4 of its atom's shortest bond. That holds only a third to three quarters of a 4d or 5d ion's spin.", "A label such as O2 counts that element's sites, in the structure's order."], "caution": "Some of these results are doubtful; see the notes after them.", "structure": {"cell": {"a": 16.597, "b": 5.543, "c": 6.872, "beta": 113.74}, "sites": [["Sr", "4i", 0.1128, 0, 0.7102], ["Sr", "4i", 0.208, 0, 0.2898], ["Sr", "4i", 0.4515, 0, 0.7124], ["Co", "2a", 0, 0, 0], ["Ru", "4i", 0.3337, 0, 0.0008], ["O", "4e", 0.25, 0.25, 0], ["O", "4i", 0.0559, 0, 0.3296], ["O", "4i", 0.2806, 0, 0.6825], ["O", "4i", 0.3858, 0, 0.3172], ["O", "8j", 0.0865, 0.2584, -0.0001]], "relaxed_in": "r²SCAN+U (U = 2.3 eV on Co)", "starting_structure": "a guess, made by putting other elements into another crystal's structure, and relaxing or resizing it with learned potentials"}, "values": {"magnetic_order": "antiferromagnetic", "kind_of_order_is_decided_in_this_method": true, "net_moment_μB_per_formula_unit": 0.0, "site_moments_μB": {"Co": [2.61, -2.61], "Ru": [1.44, -1.44], "O2": [0.08, -0.08], "O3": [0.09, -0.09], "O4": [0.09, -0.09], "O5": [0.18, -0.18]}, "list_of_orders": [{"order": "the ground state's order (spins opposed in none of the Co–Ru pairs at 3.91 Å, all of the Ru–Ru pairs at 3.96 Å, all at 6.83 Å and half at 6.87 Å)", "energy_meV_per_magnetic_atom": -41}, {"order": "spins opposed in none of the Co–Ru pairs at 3.91 Å, all of the Ru–Ru pairs at 3.96 Å, none at 6.83 Å and half at 6.87 Å", "energy_meV_per_magnetic_atom": -40}, {"order": "spins opposed in half of the Co–Ru pairs at 3.91 Å, all of the Ru–Ru pairs at 3.96 Å, all at 6.83 Å and half at 6.87 Å", "energy_meV_per_magnetic_atom": -4.6}, {"order": "parallel spins", "energy_meV_per_magnetic_atom": 0}, {"order": "spins opposed in all of the Co–Ru pairs at 3.91 Å, all of the Ru–Ru pairs at 3.96 Å, none at 6.83 Å and half at 6.87 Å", "energy_meV_per_magnetic_atom": 33}, {"order": "Co opposed to Ru (spins opposed in all of the Co–Ru pairs at 3.91 Å, none of the Ru–Ru pairs at 3.96 Å, none at 6.83 Å and none at 6.87 Å)", "energy_meV_per_magnetic_atom": 93}]}, "ground_state": {"method": "r²SCAN+U", "program": "dft", "energy_above_hull_meV_per_atom": 0}, "notes_on_the_results": {"notes": ["By their coarse meshes of k-points, the list's energies can be several meV off.", "Spins are opposed in all of the Ru–Ru pairs at 3.92 Å and in none at 5.52 Å. The pairs that O bridges at over 140° are Co–O–Ru at 3.91 Å (180°), all parallel; and Ru–O–Ru at 3.92 Å (180°), all opposed.", "This is the lowest state found from 14 collinear starts. The list's distances and energies, per Co or Ru atom, are from rougher runs with fewer k-points, on the structure relaxed from parallel spins. With the two compared states relaxed and with the full k-points, this state lies 47 meV per Co or Ru atom below parallel spins. The list leaves out further states, from −1.4 up.", "The electrons with a U may settle in several states, and this is the lowest that a search found in this cell.", "The crystal has moments on Ru, which has no U, and in our tests on such compounds the gap in r²SCAN+U was typically a third of HSE06's.", "The ground state leaves out spin–orbit coupling, which is strong on Ru, and can change or remove the moments, and with them the order and any gap."]}}